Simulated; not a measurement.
{"material": "amorphous Al₄₂Y₃₂Hf₂₆ oxynitride with 35% N", "nominal_atomic_percent": {"Al": 17.59, "Hf": 10.89, "N": 20.34, "O": 37.77, "Y": 13.4}, "how_its_cells_were_made": "The learned potential PET-MAD-S 1.6 cooled 6 melts of about 98 atoms (starting temperature 4200 to 4500 K) at 91 to 99 K/ps, with its pressure corrected to DFT's, to 45% of their starting temperature, and then to 300 K in a few ps. VASP, in r²SCAN+rVV10 without spin, then relaxed each glass's atoms and volume at 0 K. Springs kept the hot anions from pairing. So fast a quench leaves more disorder than a real glass has, and the composition may really crystallise or unmix.", "cell": "Number 6 of 6. One cell's values scatter about the glass's.", "atoms_in_the_cell": {"Al": 17, "Hf": 11, "N": 20, "O": 37, "Y": 13}, "structure": {"method": "A learned potential's quench, last relaxed in r²SCAN+rVV10 by our DFT code.", "cubic_cell_side_angstrom": 10.854, "positions_angstrom": {"Al": [[3.18, 1.71, 0.47], [9.2, 5.58, 5.99], [6.02, 1.35, 1.35], [5.34, 7.34, 10.54], [10.69, 1.69, 0.05], [1.58, 8.17, 1.51], [6.67, 2.66, 8.79], [8.35, 2.74, 0.31], [9.14, 4.84, 8.7], [2.91, 5.28, 1.23], [0.71, 6.68, 9.56], [5.41, 8.23, 7.67], [10.09, 10.68, 6.12], [7.41, 10.47, 7.08], [1.0, 2.17, 2.57], [0.99, 4.52, 7.29], [4.28, 10.6, 6.27]], "Hf": [[0.02, 5.05, 1.03], [8.53, 4.81, 3.27], [8.74, 7.13, 0.22], [9.36, 1.9, 7.87], [7.1, 7.87, 4.53], [8.61, 8.01, 7.59], [3.91, 2.87, 2.97], [3.31, 3.06, 5.91], [10.76, 9.58, 9.52], [5.01, 9.71, 2.0], [1.47, 5.28, 3.89]], "N": [[2.33, 2.08, 3.89], [3.65, 3.5, 0.83], [9.89, 5.78, 10.09], [1.36, 8.35, 10.53], [6.93, 9.02, 8.38], [7.55, 5.86, 4.79], [4.99, 3.11, 4.67], [5.19, 9.11, 0.1], [0.35, 3.82, 2.66], [10.01, 4.03, 7.23], [9.34, 6.27, 1.91], [1.41, 6.4, 2.04], [6.55, 2.06, 10.65], [10.19, 5.2, 4.5], [6.86, 10.73, 1.93], [10.62, 1.04, 9.24], [4.29, 0.99, 1.85], [1.52, 6.12, 7.99], [10.26, 7.87, 8.7], [1.7, 7.11, 4.82]], "O": [[4.14, 9.44, 7.58], [6.88, 6.51, 10.77], [0.13, 1.34, 6.55], [3.51, 9.79, 4.92], [8.33, 3.34, 9.3], [10.72, 0.99, 3.31], [9.44, 10.05, 7.66], [7.83, 9.08, 5.93], [9.05, 9.23, 0.13], [10.12, 3.3, 0.22], [7.5, 0.95, 8.42], [3.0, 8.97, 2.36], [4.01, 4.74, 6.75], [1.53, 4.05, 5.62], [1.46, 9.8, 8.17], [2.14, 3.34, 8.02], [3.39, 4.95, 3.08], [7.62, 3.87, 1.52], [3.42, 1.22, 6.68], [0.21, 9.62, 5.19], [1.72, 5.31, 10.58], [7.01, 3.04, 7.0], [5.57, 4.11, 8.98], [5.97, 0.14, 6.12], [1.37, 1.48, 0.97], [9.8, 7.28, 6.05], [8.44, 2.96, 4.08], [9.11, 1.11, 0.68], [8.6, 0.84, 6.03], [5.49, 7.42, 6.05], [3.12, 0.69, 9.9], [8.52, 8.64, 3.39], [0.35, 9.17, 2.37], [5.61, 8.19, 3.23], [4.66, 7.15, 8.89], [8.11, 5.91, 7.61], [4.3, 6.12, 0.46]], "Y": [[7.19, 10.4, 10.27], [6.83, 1.94, 5.11], [3.75, 7.67, 4.38], [9.18, 10.42, 2.26], [5.8, 4.37, 0.29], [3.24, 9.36, 9.6], [6.09, 5.02, 6.52], [1.79, 1.18, 8.18], [1.72, 10.43, 3.76], [10.48, 2.85, 4.85], [1.01, 7.96, 6.78], [3.37, 5.08, 8.91], [10.4, 7.58, 3.77]]}}, "density": {"method": "The volume that VASP's r²SCAN+rVV10 gave after the learned potential's quench.", "known_error": "It was 4% from the measured density (root mean square) in 45 oxide glasses and dense films.", "g_per_cm3": 5.78}, "thermal_conductivity": {"method": "Calculated by the harmonic theory of Allen and Feldman, in r²SCAN+rVV10 without spin, by our plane-wave PAW DFT code. That relaxed the cell's atoms again at its volume, to 0.003 eV/Å, and found its force constants by perturbation theory, at 500 eV and Γ. They were interpolated to 4×4×4 wavevectors, with the long-ranged forces of the Born charges. A mode's diffusivity sums its couplings to the others by the heat flux, and we gave that sum's delta function a Gaussian's standard deviation of 1.3 meV, which is four spacings of the lower half of the modes. The modes have Bose–Einstein statistics, and the structure is frozen at every temperature. Anharmonicity, the long free paths of sound waves, any electrons' heat and a film's interfaces are left out.", "known_error": "It usually reads low, and it failed its check on films. For about 55 bulk oxide glasses at room temperature, it gave a median 0.8 of the measured value, and 0.65 to 1.1 for eight in ten. About a quarter of those were measured as diffusivities, which we multiplied by our own heat capacities. For 19 oxide and nitride films the median was 0.8 too, but that range was 0.5 to 1.6, and it predicted the changes between one laboratory's films no better than assuming none. In–Zn and In–Ga–Zn oxides read 0.45 to 0.75, and no oxide of Hf or Zr could be checked. Other temperatures are nearly unchecked, and the cold values can be much lower still, as Si₃N₄'s was at 100 K.", "at_300_k_w_per_m_k": 0.756, "along_x_y_and_z_at_300_k_w_per_m_k": [0.816, 0.727, 0.724], "by_temperature_w_per_m_k": {"100 K": 0.359, "150 K": 0.503, "200 K": 0.613, "250 K": 0.695, "300 K": 0.756, "400 K": 0.832, "500 K": 0.876, "600 K": 0.902}}, "dielectric_response": {"method": "Perturbation theory in r²SCAN+rVV10 by our DFT code, on a shifted 2×2×2 mesh, with the ions' part from the harmonic modes at Γ. One soft mode can dominate that part in a cell.", "known_error": "These weren't themselves checked against measurements. In 356 oxide cells both constants were a median 2% above those of a method in VASP, whose static constant erred by about 25% against measured oxides. That one was 1.6 to 1.8 times too high for five of nine films with much La or Zr, and only 0.4 to 0.6 of the four highest measured constants, those of Nb₂O₅, SrTa₂O₆, LaLuO₃ and a bismuth borate.", "electronic_dielectric_constant": 4.4, "static_dielectric_constant": 16.4, "mean_born_charges_e": {"Al": 2.72, "Hf": 4.24, "N": -2.75, "O": -2.35, "Y": 3.77}}, "run_times": ["r²SCAN+rVV10 relaxation, perturbation theory with a field and Allen–Feldman sums in our DFT code (98 atoms): 637 s on 16 vCPUs (AMD EPYC)."]}